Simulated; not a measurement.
{"formula": "FrTlI2", "space_group": "R-3m", "property": "refractive index and optical absorption", "method": {"name": "r²SCAN+rVV10 by independent particles, moved to HSE06's gap, without excitons, local fields, phonons or spin–orbit coupling", "program": "dft", "known_error": "In our tests on 54 crystals with direct gaps over 1.2 eV, it missed the refractive index measured below the gap by 3% on average, while Abbe numbers were about a quarter too high, and absorption near the edge was often only half the measured."}, "notes": ["If p, d or f levels of Tl and I form a band edge, spin–orbit coupling mixes them, which can brighten a weak or forbidden transition, though not one that parity forbids, and can shrink the spread between polarisations.", "The onsets share the error of HSE06's gap. In our tests on ten halides of Tl or Pb, HSE06 without spin–orbit coupling missed the measured gap by 0.3 eV on average, either way.", "In our tests on five halides of Tl or Pb, HSE06's gap with the coupling was 0.4 to 1.0 eV narrower than the measured one.", "Coordinates of k are in the reciprocal axes of the conventional cell.", "The remaining notes are on the crystal's structure and ground state.", "Nearly all the compounds of Fr from which the hull is built are copies of like elements' compounds, so a missing competing phase is likelier than usual.", "Without spin–orbit coupling, the gap in r²SCAN+rVV10 of a halide of Tl or Pb is typically about 10% too narrow.", "With spin–orbit coupling a gap in r²SCAN+rVV10 is usually too narrow, so it needn't be nearer the real one than the gap without."], "caution": "Some of these results are doubtful; see the notes after them.", "values": {"refractive_index_at_long_wavelengths": 1.99, "electronic_permittivity": 3.95, "refractive_index_at_589_nm": 2.07, "refractive_index_at_589_nm_by_polarisation": {"across c": 2.08, "along c": 2.05}, "birefringence_at_long_wavelengths": 0.027, "birefringence_at_589_nm": 0.036, "abbe_number": 17, "onset_of_direct_absorption_at_1_per_μm_eV": 4.06, "onset_above_band_gap_eV": 0.41, "onset_of_direct_absorption_at_10_per_μm_eV": 4.43, "direct_absorption_at_589_nm_per_μm": 0, "efficiency_of_an_ideal_solar_cell_0.5_μm_thick_by_direct_absorption_percent": 0.0}, "structure": {"cell": {"a": 5.172, "c": 25.951}, "sites": [["Fr", "3a", 0, 0, 0], ["Tl", "3b", 0, 0, 0.5], ["I", "6c", 0, 0, 0.2391]], "relaxed_in": "r²SCAN+rVV10", "starting_structure": "a guess, made by putting other elements into another crystal's structure, with its cell estimated from like compounds, by learned potentials and a fit to DFT's volumes"}, "ground_state": {"method": "r²SCAN+rVV10", "program": "dft", "energy_above_hull_meV_per_atom": 53, "magnetic_order": "none"}, "notes_on_the_results": {"notes": ["Every transition is moved up by 0.46 eV, which makes the least direct gap 3.86 eV, as in HSE06. The band gap in HSE06 is 3.65 eV, and without phonons nothing is absorbed between the two.", "The transition across r²SCAN+rVV10's least direct gap, at the zone-boundary point k = (0, 0, 1.5), is weak: its Kane energy 2|p|²/m is 0.93 eV, as a mean over polarisations (0.00 across c and 2.8 along c). The first transition at that point whose mean Kane energy is 1 eV or more lies 0.50 eV higher.", "Some polarisation reaches 1 per μm at 3.90 eV, and at 4.18 eV all of them do, a spread of 0.28 eV. By axis, it is first reached at 4.18 eV across c and 3.90 eV along c.", "Up to 11 eV, the mean ε₂, smoothed by 0.1 eV, has peaks of 9.6 at 5.8 eV, 2.1 at 7.3 eV and 3.2 at 8.8 eV.", "Spin–orbit coupling, which is left out, narrows the least direct gap by 0.40 eV, and may move the onsets by as much."]}, "run_times": {"this_property": ["HSE06 single point with band energies (4 atoms, 32 k-points, bands at 1 k-point): 15 s on 16 vCPUs (Intel Xeon).", "r²SCAN+rVV10 single point with independent-particle optics, 2 runs (4 atoms, 108 k-points): 22 s (1 k-point for the optics, 13 empty bands) and 3.0 min (33 empty bands, k·p interpolation between the k-points) on 4 vCPUs (Intel Xeon).", "Together these used 18 vCPU-minutes."]}}